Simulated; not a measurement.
{"formula": "ScNb2Mn3", "space_group": "P4/mmm", "property": "optical response and colour of a metal", "method": {"name": "r²SCAN", "program": "dft", "known_error": "In our tests on 21 metals, its reflectance near 633 nm missed the measured one by 4 percentage points in the median, but by 19 to 28 in copper, TiN and AuAl₂, and in an earlier test by 38 in VN."}, "notes": ["The spectrum is that of independent particles, without local fields or spin–orbit coupling. The free electrons' damping isn't calculated, but taken as 0.1 eV. The transitions between bands are smeared by 0.1 eV, and their lifetimes, which would smooth peaks and dips, are left out.", "A reflectance is a flat surface's at normal incidence, and the colour is that of its mirror reflection in daylight. They and ε are means over polarisations. The film is free-standing and has that mean ε, and the sunlight is AM1.5G. The sphere is far smaller than the wavelength, and a value for a range is a mean over photon energy. The dip is the lowest clear local minimum from 390 to 750 nm, and its place is only rough.", "These are the figures of the magnetic order that is given, and can change much with that order. The plasma energy and colour can be far off if the moments are false.", "The lowest plasmon is taken as the first energy at which ε₁ rises through zero with an ε₂ under 2, or under 5 if that zero is sharp. The strongest peak of energy loss can lie far higher. Over 8 eV ε₁ often grazes zero, so the plasmon can be many eV wide, and another zero could have counted. Its energy hasn't been tested against measurement.", "The remaining notes are on the crystal's structure and ground state.", "r²SCAN can give a metal moments that are too large, or that the real one lacks, and can choose the wrong order.", "r²SCAN's large moments on Mn made several metals' volumes over 5% too large in our tests."], "structure": {"cell": {"a": 3.276, "c": 9.63}, "sites": [["Sc", "1a", 0, 0, 0], ["Nb", "2g", 0, 0, 0.3359], ["Mn", "1d", 0.5, 0.5, 0.5], ["Mn", "2h", 0.5, 0.5, 0.2047]], "relaxed_in": "r²SCAN", "starting_structure": "a calculated one from the Alexandria database"}, "values": {"unscreened_plasma_energy_of_free_electrons_eV": 3.84, "least_unscreened_plasma_energy_over_polarisations_eV": 2.38, "polarisation_of_plasmon_and_onset": "across c", "lowest_plasmon_eV": 13.79, "interband_onset_eV": null, "reflectance_percent": {"450 nm": 42, "550 nm": 49, "633 nm": 52, "650 nm": 52}, "permittivity_at_633_nm": {"ε1": 2.0, "ε2": 20}, "dip_in_reflectance": {"wavelength_nm": 410, "reflectance_percent": 42}, "interband_ε2": {"0.5 eV": 57, "0.75 eV": 36, "1 eV": 26, "1.25 eV": 26, "1.5 eV": 23, "2 eV": 19, "3 eV": 13, "5 eV": 9.9}, "colour_CIELAB": {"L*": 76, "a*": 0, "b*": 7, "C*": 7}, "sunlight_absorbed_by_an_opaque_piece_percent": 45, "daylight_through_a_10_nm_film_percent": 27, "width_of_hyperbolic_range_eV": 0.0, "absorption_of_a_small_sphere_in_water_um2_per_um3": {"400 to 700 nm": 15, "700 to 1350 nm": 6.0}, "mean_interband_ε2_from_800_to_2500_nm": 31}, "ground_state": {"method": "r²SCAN", "program": "dft", "energy_above_hull_meV_per_atom": 124, "magnetic_order": "ferrimagnetic"}, "notes_on_the_results": {"notes": ["The free electrons' plasma energy is 3.84 eV (4.4 across c and 2.4 along c). The plasmon is given for light polarised across c, where the crystal conducts best. That polarisation's ε₁ first rises through zero at 1.41 eV, but with an ε₂ of 19 that is too damped to count as a plasmon. The lowest zero that is sharp, or has little loss, is the plasmon at 13.79 eV.", "Up to 8 eV, the mean ε₂ of the transitions between bands has a local peak of 19 at 3.9 eV. For light polarised across c, the ε₂ of the transitions between bands is already over 1 at 0.3 eV, the lowest energy that is looked at, so no onset is given. A clear window, in which it stays under 1 just above the plasmon, is looked for only where the plasmon lies under 5 eV.", "At 633 nm, by axis, ε is 3.8 + 22i across c and −1.5 + 15i along c. Depending on the polarisation, it reflects 53% across c and 51% along c, a contrast of 2 points.", "The absorption of a small sphere of it in water has no strong, clear peak between 0.5 and 5 eV, but rises to 53 μm² per μm³ by 5 eV. The sphere's plasmon needs ε₁ near −3.5 and a small ε₂.", "From 0.3 eV, the lowest energy that is looked at, to 2.03 eV, ε₁ is negative for one polarisation and positive for another, and that is the widest of several such stretches. But to count as hyperbolic it has to be larger in size than ε₂ in both, and no such range is 0.05 eV wide. Within that stretch it comes nearest at 1.00 eV, where ε is −12 + 24i across c and 12 + 36i along c."]}, "run_times": {"this_property": ["r²SCAN single point with independent-particle optics (6 atoms, 864 k-points, 432-point k-mesh for the optics, 109 bands, k·p interpolation between the k-points, spin-polarised): 2.6 min on 4 vCPUs (Intel Xeon)."]}}